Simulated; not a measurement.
{"formula": "C6H4LiNO3", "space_group": "C2/c", "property": "relaxed structure and formation energy", "method": {"name": "r²SCAN+rVV10", "program": "dft", "known_error": "On molecular and organic crystals with hydrogen in our tests, none with a Hubbard U, it put 14 formation energies 0.1 eV per atom below their measured enthalpies, and made volumes 5% too small, on average. Its competing phases and elements may have used one too. Put on one zero, their energies agreed within 0.13 meV per atom in nine of ten, but about one magnetic run in fifty ended in another state."}, "notes": ["The hull is built from a list of measured and predicted phases of these elements, in the same method. Most of those were relaxed by a learned potential and then loosely by DFT, which in a few left the potential's cell as it was.", "The formation energy leaves out zero-point energy, which matters with so much hydrogen.", "An organic compound can lie far above the hull and still keep, since its bonds change only over high barriers.", "The groups are judged by their atoms' distances, and leave out bonds to metals.", "A label such as C1 counts that element's sites, in the structure's order.", "The formation energy is relative to bcc Li, graphite, O₂ molecules, N₂ molecules and H₂ molecules.", "Our list of phases has no other structure of this formula, so none was compared.", "The gap in r²SCAN+rVV10 is typically 20 to 30% too narrow, by our tests."], "structure": {"cell": {"a": 15.767, "b": 8.467, "c": 10.759, "beta": 123.04}, "sites": [["Li", "8f", 0.052, 0.0649, 0.4436], ["C", "8f", 0.0779, 0.328, 0.9926], ["C", "8f", 0.1191, 0.3803, 0.2341], ["C", "8f", 0.1503, 0.0299, 0.7785], ["C", "8f", 0.1737, 0.3709, 0.0323], ["C", "8f", 0.2155, 0.4234, 0.2769], ["C", "8f", 0.2449, 0.4209, 0.1761], ["O", "8f", 0.0398, 0.2931, 0.4463], ["O", "8f", 0.0867, 0.005, 0.6422], ["O", "8f", 0.1329, 0.0168, 0.8785], ["N", "8f", 0.0509, 0.3342, 0.0924], ["H", "8f", 0.0192, 0.2849, 0.8845], ["H", "8f", 0.0917, 0.3744, 0.3072], ["H", "8f", 0.1932, 0.3635, 0.9505], ["H", "8f", 0.2324, 0.0405, 0.6091]], "relaxed_in": "r²SCAN+rVV10", "before_relaxation": {"source": "a measured one from the Crystallography Open Database", "space_group": "C2/c", "cell": {"a": 15.775, "b": 8.713, "c": 10.766, "beta": 122.25}, "sites": [["Li", "8f", 0.0499, 0.0685, 0.441], ["C", "8f", 0.0817, 0.3306, 0.9967], ["C", "8f", 0.1216, 0.3712, 0.2374], ["C", "8f", 0.149, 0.0295, 0.7763], ["C", "8f", 0.1768, 0.3747, 0.0357], ["C", "8f", 0.2173, 0.4152, 0.2799], ["C", "8f", 0.2467, 0.419, 0.1791], ["O", "8f", 0.0366, 0.2902, 0.4428], ["O", "8f", 0.0866, 0.008, 0.6413], ["O", "8f", 0.1324, 0.0115, 0.8765], ["N", "8f", 0.055, 0.3311, 0.0968], ["H", "8f", 0.0345, 0.2997, 0.8986], ["H", "8f", 0.1024, 0.3692, 0.3073], ["H", "8f", 0.1946, 0.3748, 0.9642], ["H", "8f", 0.2363, 0.0569, 0.6208]]}}, "values": {"formation_energy_eV_per_atom": -0.473, "energy_above_hull_meV_per_atom": 313, "cohesive_energy_eV_per_atom": 5.18, "band_gap_eV": 3.02, "gap_is_direct": false, "least_direct_gap_eV": 3.09, "density_g_per_cm3": 1.6, "volume_Å3_per_atom": 10.03, "magnetic_order": "none", "covalent_groups_of_non_metals_per_formula_unit": {"C6H4NO3": 1}, "dimensions_of_bonding": 3, "is_polar": false, "nearest_neighbours_Å": {"C–H": 1.08, "C–O": 1.25, "O–N": 1.3, "C–C": 1.38, "Li–O": 1.89}, "neighbours": {"Li": "4 O at 1.89 to 1.96 Å [LiO₄, with angles of 91, 102, 118 and 122°]", "C1 and C2": "1 H at 1.08 Å, 1 N at 1.36 Å and 1 C at 1.38 Å (N–C–C 120 to 121°)", "C3": "2 O at 1.25 and 1.26 Å (125° apart) and 1 C at 1.50 Å", "C4 and C5": "1 H at 1.08 Å and 2 C at 1.38 to 1.39 Å (C–C–C 121°)", "C6": "3 C (2 at 1.39 and 1 at 1.50 Å)", "O1": "1 N at 1.30 Å and 1 Li at 1.94 Å", "O2": "1 C at 1.26 Å and 2 Li at 1.95 and 1.96 Å", "O3": "1 C at 1.25 Å and 1 Li at 1.89 Å", "N": "1 O at 1.30 Å and 2 C at 1.36 Å", "H1, H2, H3 and H4": "1 C at 1.08 Å"}, "shortest_distances_of_other_pairs_Å": {"Li–Li": 2.75}, "lowest_mixture_of_other_formulas": [{"formula": "C", "share_of_atoms": 0.333}, {"formula": "(NH4)2CO3·H2O", "space_group": "Pnma", "share_of_atoms": 0.283, "formation_energy_eV_per_atom": -0.855, "structure_is_from": "OQMD"}, {"formula": "Li2CO3", "space_group": "C2/c", "share_of_atoms": 0.2, "formation_energy_eV_per_atom": -2.05, "structure_is_from": "the Materials Project"}, {"formula": "NH4CH2O2N", "space_group": "Ibam", "share_of_atoms": 0.183, "formation_energy_eV_per_atom": -0.731, "structure_is_from": "the Materials Project"}], "energy_above_that_mixture_meV_per_atom": 313}, "measured": ["Measured at 130 K: a = 15.775 Å, b = 8.713 Å, c = 10.766 Å and β = 122.25° (White et al., Crystal Growth & Design, 2014; COD 4511786). The relaxed volume is 3.8% smaller. In the measured cell, the relaxed fractional coordinates put every atom but H within 0.09 Å of its measured place, and every H within 0.25 Å. A measured place of H is often rough, above all where it was found with X-rays, which hardly see H and put it too near the atom that it is bonded to.", "Measured: volume 10.43 Å³/atom (130 K, diffraction)."], "notes_on_the_results": {"notes": ["DFT reaches this structure both by itself and after a learned potential has taken the relaxation's first steps. No distortion of lower symmetry was looked for, except any that an order of spins or orbitals brings, so the crystal may be unstable against one.", "Through its 4 O, Li shares an edge with 1 Li. That count leaves out C and N.", "The relaxed crystal is itself among the listed phases, and the Materials Project or the COD lists a sample in its space group.", "No moments survive from a start with parallel spins.", "The band gap is indirect, from the zone-boundary point k = (1, 0, 0) to Γ. The least direct gap lies at Γ. Here k is in the reciprocal axes of the conventional cell."]}, "run_times": {"relaxation_and_ground_state": ["The learned potential PET-MAD, first guess at the structure, which DFT may not use (60 atoms): 26 s on 4 vCPUs (AMD EPYC).", "r²SCAN+rVV10 single point, 3 runs (60 atoms): from 14 s (16 k-points, spin-polarised) to 21 s (72 k-points) on 16 vCPUs (AMD EPYC), summing to 52 s.", "r²SCAN+rVV10 relaxation, 2 runs (60 atoms, 16 k-points): 16 s (7 steps) and 22 s (10 steps) on 16 vCPUs (AMD EPYC).", "r²SCAN+rVV10 single point with band energies, 2 runs (60 atoms, 18 k-points): 16 s (bands at 26 k-points) and 24 s (bands at 46 k-points) on 16 vCPUs (AMD EPYC).", "Together these used 36 vCPU-minutes."]}}